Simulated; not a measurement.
{"formula": "Ho3Ir", "space_group": "Pnma", "property": "relaxed structure and formation energy", "method": {"name": "r²SCAN", "program": "our DFT code", "known_error": "On compounds of trivalent lanthanides with 4f in the core in our tests, it missed measured volumes by 1.5% and five formation enthalpies by 0.1 eV per atom on average. Its competing phases and elements may have used one too. Put on one zero, their energies agreed within 0.13 meV per atom in nine of ten, but about one magnetic run in fifty ended in another state."}, "notes": ["A learned potential took the relaxation's first steps, and DFT finished it. No distortion of lower symmetry was looked for, except any that an order of spins or orbitals brings, so the crystal may be unstable against one.", "The values with spin–orbit coupling rest on a further run, with no atom moved. All the others leave it out. The coupling's change in the states at the Fermi level is from a coarse mesh of k-points, which in our tests left it up to 0.06 per eV per atom off.", "The hull is built from a list of measured and predicted phases of these elements, in the same method. Most of those were relaxed by a learned potential and then loosely by DFT, which in a few left the potential's cell as it was.", "The states at the Fermi level are averaged over about 0.1 eV.", "A label such as Ho1 counts that element's sites, in the structure's order.", "Our list of phases has no other structure of this formula, so none was compared.", "Ho is calculated as trivalent, with its 4f electrons held in the core, so their moment and levels are left out. Its PAW file is pslibrary's, regenerated with an added f projector that was set by agreement with VASP.", "Its values with spin–orbit coupling are our DFT code's without it, plus the changes that VASP finds in r²SCAN, since our DFT code can't add it with our PAW files that hold 4f electrons in the core."], "structure": {"cell": {"a": 7.161, "b": 9.101, "c": 6.386}, "sites": [["Ho", "4c", 0.0364, 0.25, 0.1264], ["Ho", "8d", 0.1753, 0.0625, 0.6771], ["Ir", "4c", 0.3868, 0.25, 0.9616]], "relaxed_in": "r²SCAN", "before_relaxation": {"source": "a calculated one from the Materials Project", "space_group": "Pnma", "cell": {"a": 7.173, "b": 9.118, "c": 6.394}, "sites": [["Ho", "4c", 0.0367, 0.25, 0.1273], ["Ho", "8d", 0.1753, 0.063, 0.6776], ["Ir", "4c", 0.3864, 0.25, 0.9624]]}}, "values": {"formation_energy_eV_per_atom": -0.657, "energy_above_hull_meV_per_atom": 0, "band_gap_eV": 0.0, "states_at_fermi_level_per_eV_per_atom": null, "unenhanced_sommerfeld_coefficient_mJ_per_K2_per_mol_of_atoms": null, "density_g_per_cm3": 10.96, "volume_Å3_per_atom": 26.01, "magnetic_order_without_4f_moments": null, "formation_energy_with_spin_orbit_eV_per_atom": -0.665, "band_gap_with_spin_orbit_eV": 0.0, "states_at_fermi_level_with_spin_orbit_per_eV_per_atom": null, "dimensions_of_bonding": 3, "is_polar": false, "nearest_neighbours_Å": {"Ho–Ir": 2.72}, "neighbours": {"Ho1": "2 Ir at 2.72 and 2.84 Å (135° apart) and 8 Ho at 3.46 to 3.66 Å", "Ho2": "3 Ir (1 at 2.82, 1 at 2.92 and 1 at 3.19 Å) and 10 Ho at 3.41 to 3.70 Å", "Ir": "8 Ho at 2.72 to 3.19 Å"}, "lowest_mixture_of_other_formulas": [{"formula": "Ho5Ir2", "space_group": "C2/c", "share_of_atoms": 0.875, "formation_energy_eV_per_atom": -0.75, "structure_is_from": "the Materials Project"}, {"formula": "Ho", "share_of_atoms": 0.125}], "energy_above_that_mixture_meV_per_atom": 0}, "notes_on_the_results": {"notes": ["The formation energy is relative to hcp Ho (with weak ferromagnetic 5d moments in r²SCAN; another order or stacking of that metal may lie slightly lower) and fcc Ir.", "The relaxed crystal is itself among the listed phases, one from the Materials Project, and the Materials Project or the COD lists a sample in its space group.", "Formation energies here have false steps from one lanthanide to the next. The energy above the hull mostly cancels these steps. These calculations overstate the lanthanides' contraction. In our r²SCAN tests against measured cells, insulators' volumes were typically 2% too large with Pr or Nd and 1 to 2% too small with Dy to Tm, against 0.5% too large with Y, La or Lu.", "No lower state came from starting with parallel or opposed spins.", "Its lanthanide's own metal may have a lower magnetic order or stacking than we have counted, which could raise the energy above the hull slightly.", "In r²SCAN the crystal came out without moments, but a metal with much Ho can have a lower state with weak 5d moments, as the element has. Its formation energy, and any height above the hull, would then be slightly too high."]}, "run_times": {"relaxation_and_ground_state": ["The learned potential PET-OMat, first guess at the structure, which DFT may not use (16 atoms): 8 s on 4 vCPUs (Intel Xeon).", "Our DFT code, r²SCAN single point, 2 runs (16 atoms): 23 s (72 k-points, light settings) and 37 s (24 k-points, spin-polarised) on 4 vCPUs (AMD EPYC).", "Our DFT code, r²SCAN single point, 18 runs (16 atoms): from 12 s to 28 s (both of those: 72 k-points, spin-polarised, light settings) on 16 vCPUs (AMD EPYC), summing to 6.2 min.", "Our DFT code, r²SCAN relaxation (16 atoms, 96 k-points, 7 steps): 26 s on 16 vCPUs (AMD EPYC).", "Our DFT code, r²SCAN single point with band energies (16 atoms, 120 k-points, bands at 135 k-points): 36 s on 16 vCPUs (AMD EPYC)."]}}